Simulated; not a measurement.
{"formula": "In2GaAs3", "space_group": "I-4m2", "property": "surface energy and band edges", "of": {"face": "(0 0 1)", "termination": "half a plane of Ga, with As at 1.34 Å beneath it as cut"}, "method": {"name": "r²SCAN+rVV10 on a slab, with HSE06 for the band edges that are marked so", "program": "dft", "known_error": "In our tests on ten faces, ionisation energies were on average 0.4 eV off in HSE06 and 0.8 in r²SCAN, and up to 1.1 and 1.7 too low (MgO), and seven faces' affinities 0.3 and 0.4 eV off on average, and up to 0.9 and 1.2; the surface energy is untested."}, "notes": ["The cut leaves half of one plane on each side, and a face that ends in a whole plane can have very different values.", "The cut breaks 11.4 Ga–As (2.49 Å) bonds per nm², for the two new faces together.", "The slab is bare and stoichiometric. A learned potential (PET-OMat) chose its cut and starting positions, from which r²SCAN+rVV10 relaxed it, with its middle held. A reconstruction may have been missed."], "caution": "Some of these results are doubtful; see the notes after them.", "values": {"surface_energy_J_per_m2": 0.88, "ionisation_energy_eV": 4.95, "electron_affinity_eV": 4.69, "ionisation_energy_hse06_eV": 5.06, "electron_affinity_hse06_eV": 4.48, "gap_at_face_eV": 0.25, "tensile_surface_stress_averaged_over_directions_N_per_m": -0.1, "outer_atoms_move_out_from_slab_middle_A": {"Ga": -1.18}}, "structure": {"cell": {"a": 4.19, "c": 17.892}, "sites": [["In", "4e", 0, 0, 0.3373], ["Ga", "2a", 0, 0, 0], ["As", "2c", 0, 0.5, 0.25], ["As", "4f", 0, 0.5, 0.5748]], "relaxed_in": "r²SCAN+rVV10", "starting_structure": "a calculated one from the Materials Project", "slab": {"atoms": 36, "thickness_A": 26.8, "surface_cell": {"a": 5.93, "b": 5.93, "gamma": 90.0}}}, "ground_state": {"method": "r²SCAN+rVV10", "program": "dft", "energy_above_hull_meV_per_atom": 21, "magnetic_order": "none"}, "notes_on_the_results": {"notes": ["Relaxing moves Ga atoms by up to 1.2 Å, so the values are of a face that has rearranged, and may no longer end as it was cut.", "The remaining notes are on the crystal's structure and ground state.", "In r²SCAN+rVV10, a gap as narrow as this crystal's is often half the real one, or less."]}, "run_times": {"this_property": ["The learned potential PET-OMat, first guess at the structure, which DFT may not use (6 atoms): 8 s on 4 vCPUs (AMD EPYC).", "The learned potential PET-OMat, screening and relaxations of candidate slabs, 4 runs (at most 128 atoms): from 27 s (1 face) to 4.8 min (13 faces) on 16 vCPUs (AMD EPYC), summing to 6.8 min.", "r²SCAN+rVV10 relaxation in a fixed cell, 6 runs (cell with vacuum): from 23 s (24 atoms, 16 k-points, 5 steps) to 96 s (48 atoms, 12 k-points, 5 steps) on 16 vCPUs (AMD EPYC), summing to 5.3 min.", "r²SCAN+rVV10 single point, 10 runs (cell with vacuum): from 21 s (30 atoms, 6 k-points) to 2.7 min (36 atoms, 78 k-points) on 16 vCPUs (AMD EPYC), summing to 11 min.", "r²SCAN+rVV10 single point, 8 runs: from 26 s (12 atoms, 100 k-points) to 1.9 min (6 atoms, 1,248 k-points) on 4 vCPUs (AMD EPYC), summing to 5.5 min.", "r²SCAN+rVV10 single point with band energies, 3 runs (cell with vacuum): from 56 s (36 atoms, 25 k-points, bands at 28 k-points) to 2.7 min (48 atoms, 14 k-points, bands at 21 k-points) on 16 vCPUs (AMD EPYC), summing to 6.4 min.", "r²SCAN+rVV10 single point with band energies (6 atoms, 147 k-points, bands at 1 k-point): 11 s on 4 vCPUs (AMD EPYC).", "HSE06 single point (6 atoms, 147 k-points): 13 s on 16 vCPUs (AMD EPYC).", "HSE06 single point with band energies (6 atoms, 147 k-points, bands at 3 k-points): 47 s on 16 vCPUs (Intel Xeon).", "HSE06 single point, 3 runs (cell with vacuum): from 4.2 min (24 atoms, 9 k-points) to 32 min (30 atoms, 6 k-points) on 16 vCPUs (AMD EPYC), summing to 47 min.", "Together these used 21 vCPU-hours.", "These runs were for 5 cuts of its faces together."]}}